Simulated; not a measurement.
{"formula": "PNF2", "space_group": "Cmc2_1", "property": "lattice thermal conductivity", "of": {"temperature_K": 600}, "method": {"name": "the phonons' Boltzmann equation with three-phonon, four-phonon and isotope scattering, and wave-like tunnelling between branches, on forces from r²SCAN+rVV10", "program": "The DFT code, phono3py 4.13 and FourPhonon 1.3, with our own scripts for the force constants", "known_error": "In our tests near 300 K, some in PBEsol, crystals that were too anharmonic for this method or had imaginary modes came out at 0.3 to 4 times the measured value."}, "notes": ["The crystal is taken as perfectly ordered, and any mixing of its elements on one kind of site, as in a solid solution, would usually lower the conductivity, and greatly if their masses differ widely.", "Wavevectors q are in the reciprocal axes of the conventional cell.", "The remaining notes are on the crystal's structure and ground state.", "The gap of a halide in r²SCAN+rVV10 is typically 25 to 35% too narrow, by our tests."], "caution": "Some of these results are doubtful; see the notes after them.", "structure": {"cell": {"a": 8.373, "b": 5.143, "c": 4.907}, "sites": [["P", "4a", 0, 0.144, 0], ["N", "4a", 0, 0.0999, 0.3135], ["F", "8b", 0.1399, 0.3279, 0.9304]], "relaxed_in": "r²SCAN+rVV10", "starting_structure": "a calculated one from the Materials Project"}, "values": {"conductivity_W_per_m_K": null}, "ground_state": {"method": "r²SCAN+rVV10", "program": "dft", "energy_above_hull_meV_per_atom": 0, "magnetic_order": "none"}, "notes_on_the_results": {"notes": ["The conductivity isn't settled, since the calculation gives its phonons a mean width of 36.5% of their frequencies, counting none as over 100%, which is too wide for the method, whose limit is 8%. That width may be the method's error, since the crystal has stiff bonds, with phonons up to 1481 cm⁻¹, and where such bonds swing, as in a molecular ion, this method can overstate four-phonon scattering. Without four-phonon scattering, whose calculated rates are unsure once they are so high, the mean width would be 4.8%. The fitted force constants give no imaginary phonon.", "Much of the heat would pass by tunnelling between modes, which this method overestimates in a crystal of weakly bound layers, chains or molecules. The solution itself came to 2.33 W/(m K), as a mean over directions. That and the figures below may be far off, and count as no values. In our tests, crystals that were too anharmonic mostly came out at 0.4 to 0.9 times their measured conductivities, but CuI at 4 times. The force constants were fitted to the forces in 178 randomly displaced supercells, with Born charges found by perturbation theory with r²SCAN.", "By direction, the solution came to 1.91 W/(m K) along a, 1.81 along b and 3.28 along c. The lowest isn't settled, since much of it is tunnelling between modes, which this method overestimates across weakly bound layers or chains. The middle principal value, 1.91, may be too high, since 97% of it is tunnelling between modes, which this method overestimates across weakly bound chains or molecules.", "The heat capacity is 2.66 MJ/(m³ K). In displacements as large as classical thermal motion's, the cubic forces are 18% of the harmonic ones. The strongest bonds set that figure, which says little of a loosely held atom. Over all the modes, most of which carry little heat, the phonons' widths are on average 36.5% of their frequencies, and would be 4.8% without four-phonon scattering. Four-phonon collisions make 51% of the scattering of those that carry the heat.", "Half of the heat is carried by phonons below 451 cm⁻¹, and nine tenths below 735, in a spectrum that reaches 1481 and whose widest gap runs from 992 to 1303. Half is carried by free paths of over 0.73 nm, in modes that hold 10% of the heat capacity. Half is carried by phonons that are faster than 3.1 km/s, and half by those that live longer than 0.23 ps. These medians follow whichever modes still carry the heat, so more scattering can raise them.", "By frequency, in steps of 100 cm⁻¹ from zero, the shares of the heat are 9, 0, 15, 11, 29, 17, 7 and 8%, with 5% above 800. By branch, counted from the lowest at each wavevector, the first 6 carry 2, 3, 3, 1, 0 and 0%, and the other 18 together 91%.", "These are the 8 modes with the largest shares of the heat on this mesh of 1,386 wavevectors, each with its number of equivalent wavevectors, its frequency, speed and lifetime, and their joint share: branch 3 at q = (1/7, 0, 1/11), ×4, 34 cm⁻¹, 4.7 km/s, 0.95 ps, 0.6%; branch 3 at q = (0, 0, 1/11), ×2, 34 cm⁻¹, 4.9 km/s, 1.3 ps, 0.5%; branch 7 at q = (2/7, 1/9, 3/11), ×8, 224 cm⁻¹, 3.0 km/s, 0.79 ps, 0.3%; branch 3 at q = (0, 1/9, 0), ×2, 23 cm⁻¹, 3.1 km/s, 1.5 ps, 0.3%; branch 3 at q = (1/7, 0, 0), ×2, 19 cm⁻¹, 3.3 km/s, 1.7 ps, 0.3%; branch 2 at q = (1/7, 0, 1/11), ×4, 19 cm⁻¹, 2.9 km/s, 1.1 ps, 0.3%; branch 16 at q = (3/7, 4/9, 4/11), ×8, 502 cm⁻¹, 4.7 km/s, 0.32 ps, 0.3%; branch 16 at q = (6/7, 1/9, 4/11), ×8, 501 cm⁻¹, 4.5 km/s, 0.34 ps, 0.3%. The modes nearest Γ also stand for the longer waves that the mesh misses, so their shares, and those of the lowest frequencies, depend on the mesh. The four-phonon rates are sampled at random, so the lifetime and share of a mode that is scattered mostly that way can be far off.", "It would be 82% higher without four-phonon scattering, the same with one isotope of each element, and 3% lower by relaxation times, which treat every collision as resisting the flow. Tunnelling between modes gives 72% of it, or 1.7 W/(m K), which is left out of the shares of the heat above. In grains of 100 nm, whose walls scatter every phonon, it is 2.33 W/(m K), or 100% as much. Of the heat in those grains, tunnelling aside, half is carried below 451 cm⁻¹ and nine tenths below 736, and the lowest three branches carry 8%. Tunnelling isn't calculated again for the mean values without four-phonon scattering, with one isotope of each element and in grains, but is held at 1.7 W/(m K).", "By the fitted force constants, the lowest optical mode at Γ is 54 cm⁻¹, with 88% of its kinetic energy on F; and the lowest mode of the waves that double the cell, at the zone-boundary point q = (1, 0, 0), is 25 cm⁻¹, moving the atoms mostly along c, with 45% of its kinetic energy on F, 38% on P and 17% on N. Under 40 cm⁻¹ the fit can be off by tens of cm⁻¹, and can hide a weak instability.", "At 600 K its phonons are strongly damped. Heat then also shifts their frequencies, which is left out, and can change the value by a third or more. The widths and the four-phonon share may be too high, and the conductivity too low, since the crystal has stiff bonds, with phonons up to 1481 cm⁻¹, and where such bonds swing, as in a molecular ion, this method can overstate four-phonon scattering.", "A separate calculation of its harmonic spectrum, by frozen waves, found no imaginary mode at its own wavevectors."]}, "run_times": {"this_property": ["Drawing of randomly displaced supercells: 2 s on 4 vCPUs (AMD EPYC).", "r²SCAN+rVV10 single point, 46 runs (40 atoms): from 5 s (9 k-points) to 10 s (12 k-points) on 16 vCPUs (AMD EPYC), summing to 5.8 min.", "r²SCAN+rVV10 single point, 136 runs: from 7 s (24 atoms, 9 k-points) to 18 s (40 atoms, 2×2×2 k-mesh) on 4 vCPUs (AMD EPYC), summing to 27 min.", "r²SCAN DFPT permittivity and Born charges with their ground state (8 atoms, 96 k-points, further k-points of its own for the field's response): 9 s on 4 vCPUs (AMD EPYC).", "phono3py and FourPhonon, phonon Boltzmann transport with three-phonon scattering and randomly sampled four-phonon processes, after a fit of force constants to given forces (8 atoms, 1,386 three-phonon q-points): 4.1 min on 16 vCPUs (Intel Xeon).", "Together these used 4.4 vCPU-hours."]}}